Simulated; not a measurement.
{"material": "AlN with Sc on 16.7% of the cation sites, with the dopants confined to every second basal plane, stress-free", "series": ["AlN with 8 Sc on cation sites, in a cell of 48 formula units, stress-free: the dopants' arrangement changes", "AlN with 8 X on cation sites, in a cell of 48 formula units, with the dopants confined to every second basal plane, stress-free: the element X changes", "AlN with n Sc on cation sites, in a cell of 48 formula units, with the dopants confined to every second basal plane, stress-free: the number n changes"], "method": "Plane-wave PAW DFT in our DFT code, with static nuclei, in a neutral periodic cell of 48 formula units, Al40Sc8N48. Structures were searched with the learned potential PET-MAD, which also proposed the steps, and relaxed on r²SCAN+rVV10's forces at the k-point (¼, ¼, ¼). Values in r²SCAN, PBEsol and LDA are each relaxed again in that functional, on its own lattice, and HSE06's are single points on the r²SCAN+rVV10 structures. Energies, gaps and charges are taken on four k-points that include Γ, after a search for lower electronic states, which also tries spin in the main method, and in the others if the gap is narrow. A gap is between the last filled and the first empty level there, a defect's included. The smooth cutoff is centred at 570 eV, or 510 eV in HSE06. The cell's size and c/a are free, and it keeps its hexagonal or cubic shape. Coordinations are Hoppe's effective ones, with their weighted bond lengths. The layered structure is the wurtzite's own cell, relaxed with each column's mean buckling held at zero, so it needn't be a minimum. Rock salt and zinc blende have a quasi-random arrangement of their own. Two cells' levels are lined up by the mean electrostatic potential at their N atoms. There is no vibrational, surface or interface energy.", "known_errors": ["The checks against measurements give mean differences, for r²SCAN+rVV10 unless another method is named. Our marks were set beforehand. A value's is in brackets, and changes between compositions or stresses have to be within 50% of their size, with 80% going the right way.", "The lattice constant a, against AlScN and GaScN films: 0.8% off on 13 values (mark 1%); the changes are 31% off; 9 of 9 go the right way. This met our marks.", "The ratio c/a, against AlScN, AlBN, GaScN and ZnMgO films: 0.9% off on 20 values (mark 1.5%); the changes are 33% off; 12 of 12 go the right way. This met our marks.", "The HSE06 gap, against AlScN, AlBN, AlYN and ZnMgO films: 12% off on 13 values (mark 10%); the changes are 39% off; 7 of 8 go the right way. This missed our marks.", "The dopant's share past which rock salt is lower than wurtzite, against where it first appears in films: 33% off on 4 values (mark 25%). This missed our marks. It's 49% against 35 to 40% in AlScN, 37% against 58% in ZnMgO, and 19% against 30% in AlCrN.", "Other dopants weren't checked, nor the effects of vacancies or strain.", "VASP's r²SCAN+rVV10 differs by 1% on 7 energies (of 339 meV per formula unit on average).", "In undoped crystals, on 33 energies (of 350 meV per formula unit on average), the differences from the RPA are 3% for r²SCAN+rVV10, 5% for r²SCAN, 9% for PBEsol, 6% for LDA and 4% for HSE06.", "A doped cell's stress-free phases are searched twice, the second time harder. So a lower form may remain.", "Another quasi-random arrangement of the dopants changed 36 energies between phases by 5% on average, and 27 meV per formula unit at most."], "energy_over_the_wurtzite_phase_meV_per_formula_unit": {"layered hexagonal (held flat)": {"r²SCAN+rVV10": 151.9, "r²SCAN": 162.6, "PBEsol": 114.2, "LDA": 107.4, "HSE06": 148.4, "methods_agree_on_the_sign": "yes"}, "rock salt": {"r²SCAN+rVV10": 194.5, "r²SCAN": 238.3, "PBEsol": 108.7, "LDA": 89.7, "HSE06": 192.3, "methods_agree_on_the_sign": "yes"}, "zinc blende": {"r²SCAN+rVV10": 64.2, "r²SCAN": 64.1, "PBEsol": 61.0, "LDA": 62.7, "HSE06": 68.3, "methods_agree_on_the_sign": "yes"}}, "lowest_of_these": {"r²SCAN+rVV10": "wurtzite", "r²SCAN": "wurtzite", "PBEsol": "wurtzite", "LDA": "wurtzite", "HSE06": "wurtzite"}, "changes": {"from": "AlN with Sc on 16.7% of the cation sites, stress-free", "the wurtzite phase's own energy, in meV per formula unit": {"r²SCAN+rVV10": 12.0, "r²SCAN": 11.8, "PBEsol": 9.7, "LDA": 9.9, "HSE06": 12.0, "methods_agree_on_the_sign": "yes"}, "the layered hexagonal (held flat) phase's energy over the wurtzite phase's, in meV per formula unit": {"r²SCAN+rVV10": 9.2, "r²SCAN": 9.3, "PBEsol": 8.9, "LDA": 9.4, "HSE06": 7.8, "methods_agree_on_the_sign": "yes"}, "the rock salt phase's energy over the wurtzite phase's, in meV per formula unit": {"r²SCAN+rVV10": -11.9, "r²SCAN": -11.8, "PBEsol": -9.7, "LDA": -9.9, "HSE06": -12.0, "methods_agree_on_the_sign": "yes"}, "the zinc blende phase's energy over the wurtzite phase's, in meV per formula unit": {"r²SCAN+rVV10": -11.9, "r²SCAN": -11.7, "PBEsol": -9.7, "LDA": -9.9, "HSE06": -12.0, "methods_agree_on_the_sign": "yes"}, "the wurtzite phase's gap, in eV": {"r²SCAN+rVV10": -0.11, "r²SCAN": -0.1, "PBEsol": -0.06, "LDA": -0.05, "HSE06": -0.15, "methods_agree_on_the_sign": "yes"}, "the wurtzite phase's last filled and first empty levels, in eV": {"HSE06": [-0.04, -0.2]}}, "phases": {"wurtzite": {"search": "PET-MAD relaxed 51 starts, of which 51 kept this phase, and r²SCAN+rVV10 refined 2.", "r²SCAN+rVV10": {"a_A": 3.177, "c_A": 5.015, "c_over_a": 1.578, "mean_u": 0.3858, "least_and_most_buckling_of_a_column_A": [0.36, 0.64], "volume_per_cation_site_A3": 21.92, "by_element": {"Al": {"coordination": 4.0, "bond_A": 1.901, "bader_charge_e": 2.5}, "Sc": {"coordination": 4.0, "bond_A": 2.05, "bader_charge_e": 1.88}, "N": {"coordination": 3.9, "bond_A": 1.917, "bader_charge_e": -2.39}}}, "r²SCAN": {"a_A": 3.181, "c_A": 5.025}, "PBEsol": {"a_A": 3.184, "c_A": 5.015}, "LDA": {"a_A": 3.159, "c_A": 4.972}, "gap_eV": {"r²SCAN+rVV10": 4.15, "r²SCAN": 4.18, "PBEsol": 3.68, "LDA": 3.68, "HSE06": 5.01}}, "layered hexagonal (held flat)": {"r²SCAN+rVV10": {"a_A": 3.362, "c_A": 4.213, "c_over_a": 1.253, "mean_u": 0.5, "least_and_most_buckling_of_a_column_A": [0.0, 0.0], "volume_per_cation_site_A3": 20.61, "by_element": {"Al": {"coordination": 4.6, "bond_A": 1.966, "bader_charge_e": 2.52}, "Sc": {"coordination": 4.9, "bond_A": 2.075, "bader_charge_e": 1.88}, "N": {"coordination": 4.6, "bond_A": 1.981, "bader_charge_e": -2.41}}}, "r²SCAN": {"a_A": 3.365, "c_A": 4.219}, "PBEsol": {"a_A": 3.37, "c_A": 4.21}, "LDA": {"a_A": 3.344, "c_A": 4.171}, "gap_eV": {"r²SCAN+rVV10": 2.97, "r²SCAN": 2.99, "PBEsol": 2.49, "LDA": 2.44, "HSE06": 3.82}, "last_filled_and_first_empty_levels'_shifts_from_the_wurtzite_phase_eV": {"HSE06": [1.37, 0.18]}}, "rock salt": {"search": "PET-MAD relaxed 51 starts, of which 51 kept this phase, and r²SCAN+rVV10 refined 2.", "r²SCAN+rVV10": {"a_A": 4.127, "volume_per_cation_site_A3": 17.57, "by_element": {"Al": {"coordination": 5.9, "bond_A": 2.043, "bader_charge_e": 2.54}, "Sc": {"coordination": 5.9, "bond_A": 2.139, "bader_charge_e": 1.89}, "N": {"coordination": 5.9, "bond_A": 2.056, "bader_charge_e": -2.43}}}, "r²SCAN": {"a_A": 4.132}, "PBEsol": {"a_A": 4.131}, "LDA": {"a_A": 4.097}, "gap_eV": {"r²SCAN+rVV10": 2.6, "r²SCAN": 2.62, "PBEsol": 2.1, "LDA": 2.05, "HSE06": 3.45}, "last_filled_and_first_empty_levels'_shifts_from_the_wurtzite_phase_eV": {"HSE06": [1.11, -0.44]}}, "zinc blende": {"search": "PET-MAD relaxed 51 starts, of which 51 kept this phase, and r²SCAN+rVV10 refined 2.", "r²SCAN+rVV10": {"a_A": 4.448, "volume_per_cation_site_A3": 22.0, "by_element": {"Al": {"coordination": 4.0, "bond_A": 1.901, "bader_charge_e": 2.49}, "Sc": {"coordination": 4.0, "bond_A": 2.06, "bader_charge_e": 1.87}, "N": {"coordination": 3.9, "bond_A": 1.918, "bader_charge_e": -2.38}}}, "r²SCAN": {"a_A": 4.454}, "PBEsol": {"a_A": 4.455}, "LDA": {"a_A": 4.419}, "gap_eV": {"r²SCAN+rVV10": 3.6, "r²SCAN": 3.63, "PBEsol": 3.05, "LDA": 3.06, "HSE06": 4.35}, "last_filled_and_first_empty_levels'_shifts_from_the_wurtzite_phase_eV": {"HSE06": [-0.19, -0.84]}}}, "r²SCAN+rVV10_structure_of_the_wurtzite_phase": {"cell_A": [[9.532, 0.0, 0.0], [0.0, 11.006, 0.0], [0.0, 0.0, 10.029]], "fractional_positions": {"Al": "0.9987 0.0086 0.0002; 0.1624 0.2530 0.0004; 0.9985 0.1677 0.2506; 0.1616 0.4152 0.2480; 0.9945 0.0055 0.5019; 0.1590 0.2531 0.5002; 0.9991 0.1692 0.7508; 0.1651 0.4165 0.7531; 0.9981 0.4934 0.0005; 0.9955 0.6624 0.2554; 0.1612 0.9194 0.2532; 0.9920 0.4942 0.5006; 0.9983 0.6613 0.7477; 0.1634 0.9204 0.7511; 0.3328 0.1732 0.2558; 0.5056 0.4160 0.2515; 0.5054 0.2527 0.5019; 0.3299 0.1705 0.7465; 0.5011 0.4201 0.7506; 0.3334 0.4990 0.0019; 0.5019 0.7425 0.9998; 0.3375 0.6675 0.2491; 0.5060 0.9134 0.2555; 0.5080 0.7476 0.5014; 0.3365 0.6647 0.7540; 0.5006 0.9125 0.7476; 0.8357 0.2532 0.0007; 0.6679 0.1661 0.2570; 0.8322 0.4158 0.2506; 0.6715 0.9981 0.5028; 0.8327 0.2503 0.5000; 0.6701 0.1685 0.7445; 0.8329 0.4155 0.7509; 0.6676 0.5005 0.9995; 0.6671 0.6654 0.2543; 0.8349 0.9170 0.2576; 0.6723 0.4985 0.5009; 0.8302 0.7481 0.5012; 0.6651 0.6641 0.7481; 0.8373 0.9179 0.7451", "Sc": "0.1642 0.7474 0.9950; 0.1634 0.7498 0.4953; 0.3324 0.0017 0.9991; 0.5013 0.2551 0.9948; 0.3364 0.0045 0.4905; 0.3344 0.4951 0.4921; 0.6715 0.0004 0.9946; 0.8329 0.7478 0.9960", "N": "0.9974 0.0023 0.1913; 0.1653 0.2492 0.1909; 0.9962 0.1680 0.4406; 0.1489 0.4124 0.4354; 0.0003 0.0044 0.6900; 0.1634 0.2522 0.6902; 0.9990 0.1727 0.9420; 0.1662 0.4167 0.9448; 0.9973 0.4987 0.1902; 0.1643 0.7493 0.2088; 0.9849 0.6560 0.4433; 0.1513 0.9263 0.4389; 0.9989 0.4963 0.6906; 0.1670 0.7501 0.7079; 0.9977 0.6488 0.9335; 0.1535 0.9252 0.9384; 0.3355 0.0013 0.2147; 0.5023 0.2492 0.2025; 0.3323 0.1873 0.4440; 0.5180 0.4118 0.4389; 0.3340 0.0008 0.7022; 0.5006 0.2522 0.6945; 0.3205 0.1760 0.9334; 0.5007 0.4301 0.9390; 0.3336 0.4978 0.1974; 0.5033 0.7492 0.1904; 0.3480 0.6724 0.4354; 0.5171 0.9089 0.4432; 0.3316 0.4992 0.6998; 0.5003 0.7471 0.6901; 0.3430 0.6593 0.9430; 0.5008 0.9014 0.9349; 0.6693 0.0003 0.2037; 0.8319 0.2499 0.1925; 0.6679 0.1639 0.4478; 0.8309 0.4130 0.4403; 0.6671 0.9996 0.6945; 0.8350 0.2513 0.6891; 0.6799 0.1746 0.9308; 0.8320 0.4158 0.9418; 0.6684 0.5008 0.1906; 0.8329 0.7508 0.2047; 0.6686 0.6630 0.4442; 0.8355 0.9157 0.4480; 0.6686 0.4988 0.6908; 0.8328 0.7492 0.6938; 0.6579 0.6591 0.9356; 0.8488 0.9223 0.9311"}}, "run_times": ["one phase's search with PET-MAD, and its r²SCAN+rVV10 relaxations in our DFT code, 4 runs (96 atoms): 97 to 199 s each on 8 vCPUs (AMD EPYC).", "one phase's search with PET-MAD, and its r²SCAN+rVV10 relaxations in our DFT code, 2 runs (96 atoms): 116 to 124 s each on 4 vCPUs (AMD EPYC).", "one route's r²SCAN+rVV10 relaxations and elastic bands in our DFT code, with starts and steps from PET-MAD (96 atoms): 409 s on 8 vCPUs (AMD EPYC).", "r²SCAN+rVV10 single points in our DFT code, with a search for lower electronic states and Bader charges (96 atoms): 716 s on 8 vCPUs (Intel Xeon).", "the phases, bands and saddle relaxed again in r²SCAN, in our DFT code, with steps from PET-MAD (96 atoms): 825 s on 8 vCPUs (Intel Xeon).", "r²SCAN single points in our DFT code, with a search for lower electronic states (96 atoms): 388 s on 8 vCPUs (Intel Xeon).", "the phases, bands and saddle relaxed again in PBEsol, in our DFT code, with steps from PET-MAD (96 atoms): 247 s on 8 vCPUs (AMD EPYC).", "PBEsol single points in our DFT code, with a search for lower electronic states (96 atoms): 67 s on 8 vCPUs (AMD EPYC).", "the phases, bands and saddle relaxed again in LDA, in our DFT code, with steps from PET-MAD (96 atoms): 355 s on 8 vCPUs (Intel Xeon).", "LDA single points in our DFT code, with a search for lower electronic states (96 atoms): 100 s on 8 vCPUs (Intel Xeon).", "HSE06 single points in our DFT code, with a search for lower electronic states (96 atoms): 1,148 s on 16 vCPUs (Intel Xeon)."]}